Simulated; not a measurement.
{"formula": "FeTe2O5Br", "space_group": "P2_1/c", "property": "sound speeds, the Debye temperature, and rough estimates of the thermal conductivity", "method": {"name": "Christoffel's equation for sound, starting from the crystal as relaxed in PBE", "program": "dft", "run_in": "PBE", "by_quantity": ["Debye temperature, longitudinal speed of sound, transverse speed of sound: PBE, from the elastic constants"], "in_general": "The elastic constants, from strained cells in the ground state's own method, give the speeds and the Debye temperature. Cahill's model gives the conductivity of a glass, and Slack's formula a rough one for the crystal, with no scattering calculated and the anharmonicity guessed from Poisson's ratio. In our test on 51 measured crystals, with r²SCAN's elastic constants, Slack's was typically off by a factor of 2.6, either way. The ground state's own program gives the stresses. Our own scripts fit the elastic constants to them, and apply the published formulas.", "caveats": ["PBE has no long-range dispersion forces, so any speed that rests on contacts between neutral layers, chains or molecules is unsure."]}, "notes": ["PBE has no long-range dispersion forces, so any speed that rests on contacts between neutral layers, chains or molecules is unsure."], "caution": "Some of these results are doubtful; see the notes after them.", "values": {"longitudinal_sound_speed_of_a_polycrystal_in_km/s": 3.04, "shear_sound_speed_of_a_polycrystal_in_km/s": 1.69, "Debye_mean_of_the_sound_speeds_in_km/s": 1.8, "highest_sound_speed_in_any_direction_in_km/s": 4.12, "lowest_sound_speed_in_any_direction_in_km/s": 1.1, "acoustic_impedance_of_a_polycrystal_in_MRayl": 14.9, "Debye_temperature_from_the_elastic_constants_in_K": 206, "least_lattice_thermal_conductivity_at_300_K_by_Cahill's_model_in_W/(m_K)": 0.51, "lattice_thermal_conductivity_at_300_K_by_Slack's_formula_in_W/(m_K)": 0.3}, "structure": {"cell": {"a": 13.648, "b": 6.693, "c": 14.733, "beta": 108.15}, "sites": [["Fe", "4e", 0.0613, 0.2044, 0.1462], ["Fe", "4e", 0.1174, 0.0046, 0.4756], ["Te", "4e", 0.111, 0.685, 0.2112], ["Te", "4e", 0.1927, 0.5192, 0.52], ["Te", "4e", 0.2769, 0.2169, 0.3596], ["Te", "4e", 0.3639, 0.0265, 0.6334], ["Br", "4e", 0.3815, 0.6254, 0.7769], ["Br", "4e", 0.4357, 0.7316, 0.0416], ["O", "4e", 0.0059, 0.2291, 0.2492], ["O", "4e", 0.0358, 0.5092, 0.1047], ["O", "4e", 0.0867, 0.7063, 0.4514], ["O", "4e", 0.0969, 0.5756, 0.6367], ["O", "4e", 0.1118, 0.2175, 0.0217], ["O", "4e", 0.1859, 0.0214, 0.3815], ["O", "4e", 0.2045, 0.2218, 0.7285], ["O", "4e", 0.2068, 0.0462, 0.8938], ["O", "4e", 0.2286, 0.5911, 0.089], ["O", "4e", 0.3385, 0.2338, 0.5445]], "relaxed_in": "PBE", "starting_structure": "a measured one from the Crystallography Open Database"}, "notes_on_the_results": {"notes": ["Sound, from the elastic constants by the DFT code's PBE: in a polycrystal 3.04 km/s lengthwise and 1.69 in shear, from a bulk modulus of 26.8 GPa, a shear modulus of 13.9 GPa and a density of 4.89 g/cm³. Its acoustic impedance is 14.9 MRayl.", "The three waves' speeds in km/s are 2.88, 1.42 and 1.31 along a; 4.12, 2.15 and 1.32 along b; 3.16, 2.15 and 1.13 along c. Over all directions they range from 1.10 to 4.12.", "Debye temperature: 206 K, from a mean speed of 1.80 km/s, which is over the single crystal's directions and weights the slowest waves most.", "Cahill's model gives 0.51 W/(m K) at 300 K for the conductivity that its lattice would have as a glass, which is roughly the least that it could have.", "Slack's formula gives 0.27 W/(m K) at 300 K, for 72 atoms in the primitive cell and a Grüneisen parameter of 1.64, which is only guessed from Poisson's ratio, 0.28. No scattering of phonons was calculated. That is under the value for a glass, so one of the two estimates has failed here."]}, "run_times": {"this_calculation": ["PBE relaxation in a fixed cell for the elastic constants, 9 runs (144 atoms, 12 k-points, spin-polarised): from 2.5 min (1 step) to 19 min (9 steps) on 16 vCPUs, summing to 1.8 h."]}}